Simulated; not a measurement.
{"formula": "NaYbS2", "space_group": "R-3m", "property": "relaxed structure and ground state", "method": {"name": "LDA", "program": "dft", "in_general": "The crystal is relaxed with density functional theory in a plane-wave PAW code, using LDA, the local density approximation, with spin. DFT starts from a learned potential's guess (PET-MAD or PET-OMat) where that lies near the starting structure, and from the starting structure too where the guess goes far. A few collinear magnetic orders are tried wherever a moment survives, and the relaxation keeps the starting symmetry unless such an order lowers it. All this is at 0 K, for perfectly ordered crystals, without zero-point energy, spin–orbit coupling, a Hubbard U or long-range dispersion forces.", "caveats": ["The ground state's runs didn't search the filling of the open d or f shell, so a state of lower energy, perhaps with a gap, may have been missed.", "Its PAW files were made for PBE, and in tests two programs' LDA formation energies typically differed by 0.01 eV per atom, and by 0.02 in oxides."]}, "notes": ["Yb's 4f electrons are in the valence. Functionals often place such levels poorly, and we haven't tested LDA on them."], "values": {"volume_Å3_per_atom": 20.52, "density_g_per_cm3": 5.26, "formation_energy_eV_per_atom": -1.657, "band_gap_eV": 0.0, "magnetic_order": "antiferromagnetic", "net_spin_moment_μB_per_formula_unit": 0.0, "largest_atomic_spin_moment_μB": 0.47}, "structure": {"cell": {"a": 3.833, "c": 19.345}, "sites": [["Na", "3a", 0, 0, 0], ["Yb", "3b", 0, 0, 0.5], ["S", "6c", 0, 0, 0.2427]], "relaxed_in": "LDA", "starting_structure": "a measured one from the Crystallography Open Database", "before_relaxation": {"space_group": "R-3m", "cell": {"a": 3.901, "c": 19.736}, "sites": [["Na", "3a", 0, 0, 0], ["Yb", "3b", 0, 0, 0.5], ["S", "6c", 0, 0, 0.2428]]}}, "measured": ["Measured at 293 K: a = 3.901 Å and c = 19.736 Å (Schleid and Lissner, European Journal of Solid State and Inorganic Chemistry 30, 829, 1993; COD 4030532). The relaxed volume is 5.4% smaller. In the measured cell, the relaxed fractional coordinates put every atom within 0.01 Å of its measured place."], "notes_on_the_results": {"notes": ["Relaxed NaYbS₂: space group R-3m, 4 atoms in the primitive cell, 20.52 Å³ per atom, 5.26 g/cm³", "Neighbours: Na has 6 S at 2.82 Å [NaS₆ octahedron, angles 86 to 94°]. Yb has 6 S at 2.66 Å [YbS₆ octahedron]. S has 3 Yb at 2.66 Å and 3 Na at 2.82 Å. The shortest Na–Na distance is 3.83 Å, Yb–Yb 3.83 Å and Na–Yb 3.91 Å.", "Formation energy: −1.657 eV per atom, from bcc Na (space group Im-3m), fcc Yb (space group Fm-3m) and orthorhombic S₈ (space group Fddd).", "Magnetism: undecided, since the lowest states are too close to rank with confidence. One has a net moment of 0.6 μB per formula unit, and the results here are for another, which is antiferromagnetic, with no net moment. Spins are parallel out to 6.64 Å, and opposed in all of the Yb–Yb pairs at 6.82 Å and in none at 7.67 Å. The spins form alternating (001) layers, 6.4 Å apart. The moments within atomic spheres, whose radii are about 0.4 of each atom's shortest bond and so grow with it, are Yb ±0.47, S ±0.07 μB. DFT often gives a metal weak moments that the real one lacks, so these may not be real.", "This is the lowest state found from 11 collinear starts. On the structure relaxed from parallel spins, rougher runs with fewer k-points give the states these energies in meV per Yb, by the share of Yb–Yb pairs that are opposed: this order (none at 3.84 Å, none at 6.65 Å and all at 6.79 Å), −3.2; parallel, 0; 2/3 at 3.84 Å, 2/3 at 6.65 Å and 2/3 at 6.79 Å, +1.3; 2/3 at 3.84 Å, 2/3 at 6.65 Å and 1/3 at 6.79 Å, +2.9. With each relaxed and with the full k-points, this state lies 2.7 meV per Yb below parallel spins. The list leaves out further states, from +6.0 up.", "Band gap (LDA): none, so it is a metal. The density of states at the Fermi level, averaged over about 0.1 eV, is 1.32 per eV per atom."]}, "run_times": {"this_calculation": ["LDA single point, 16 runs: from 4 s (4 atoms, 500 k-points, light settings) to 69 s (8 atoms, 250 k-points, spin-polarised, light settings) on 4 vCPUs, summing to 5.7 min.", "LDA single point, 3 runs (spin-polarised): from 9 s (8 atoms, 1,568 k-points) to 24 s (16 atoms, 128 k-points, light settings) on 16 vCPUs, summing to 54 s.", "LDA relaxation (4 atoms, 500 k-points, spin-polarised, 7 steps): 1.8 min on 4 vCPUs (Intel Xeon).", "LDA relaxation, 3 runs (spin-polarised): from 27 s (8 atoms, 1,568 k-points, 4 steps) to 44 s (4 atoms, 2,916 k-points, 5 steps) on 16 vCPUs (AMD EPYC), summing to 1.7 min.", "LDA single point with band energies (8 atoms, 1,568 k-points, bands at 160 k-points, spin-polarised): 24 s on 16 vCPUs (Intel Xeon).", "Together these used 78 vCPU-minutes."]}}